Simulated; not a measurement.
{"formula": "GdI2Br", "space_group": "C2/m", "property": "magnetic ground state among collinear orders", "method": {"name": "r²SCAN+rVV10", "program": "dft", "known_error": "On compounds whose moments are Gd's in our tests, it told rightly whether a magnet has a net moment or is an antiferromagnet in 74 of 88, and gave a net moment to 14 of the 68 antiferromagnets. Its competing phases and elements may have used any of our builds. Put on one zero, their energies agreed within 0.13 meV per atom in nine of ten, but about one magnetic run in fifty ended in another state."}, "notes": ["The moments are spins alone, and a site's is that within a sphere whose radius is about 0.4 of its atom's shortest bond.", "The values with spin–orbit coupling rest on a further run, with no atom moved and the spins started along c. All the others leave it out.", "The gap of a halide in r²SCAN+rVV10 is typically 25 to 35% too narrow, by our tests.", "With spin–orbit coupling a gap in r²SCAN+rVV10 is usually too narrow, so it needn't be nearer the real one than the gap without."], "caution": "Some of these results are doubtful; see the notes after them.", "values": {"magnetic_order": "antiferromagnetic", "kind_of_order_is_decided_in_this_method": true, "net_moment_μB_per_formula_unit": 0.0, "site_moments_μB": {"Gd": [6.98, -6.98]}, "with_spin_orbit": {"sizes_of_spin_moments_μB": {"Gd": 6.95}}, "without_it_on_the_same_k_points": {"sizes_of_spin_moments_μB": {"Gd": 6.98}}, "list_of_orders": [{"order": "spins opposed in all of the Gd–Gd pairs at 4.15 Å, all at 4.37 Å and all at 7.32 Å", "energy_meV_per_magnetic_atom": -1.3}, {"order": "the ground state's order (spins opposed in all of the Gd–Gd pairs at 4.15 Å, all at 4.37 Å and none at 7.32 Å)", "energy_meV_per_magnetic_atom": -1.3}, {"order": "spins opposed in all of the Gd–Gd pairs at 4.15 Å, half at 4.37 Å and none at 7.32 Å", "energy_meV_per_magnetic_atom": -1.0}, {"order": "spins opposed in all of the Gd–Gd pairs at 4.15 Å, half at 4.37 Å and all at 7.32 Å", "energy_meV_per_magnetic_atom": -0.9}, {"order": "parallel spins", "energy_meV_per_magnetic_atom": 0}]}, "structure": {"cell": {"a": 7.546, "b": 12.703, "c": 7.321, "beta": 109.38}, "sites": [["Gd", "4g", 0, 0.1632, 0], ["I", "8j", 0.2487, 0.1681, 0.7461], ["Br", "4i", 0.2149, 0, 0.2337]], "relaxed_in": "r²SCAN+rVV10", "starting_structure": "a calculated one, made by putting other elements into a structure from the Materials Project or the Crystallography Open Database and relaxing it with the learned potential PET-OMat"}, "ground_state": {"method": "r²SCAN+rVV10", "program": "dft", "energy_above_hull_meV_per_atom": 18}, "notes_on_the_results": {"notes": ["By their coarse meshes of k-points, the list's energies can be several meV off.", "Spins are opposed in all of the Gd–Gd pairs at 4.15 Å and in all at 4.37 Å. The spins form alternating (010) layers, 2.2 to 4.1 Å apart.", "This is the lowest state found from 17 collinear starts. The list's distances and energies, per Gd, are from rougher runs with fewer k-points, on the structure relaxed from parallel spins. With the two compared states relaxed and with the full k-points, this state lies 1.3 meV per Gd below parallel spins. The list leaves out further states, from −0.8 up."]}}